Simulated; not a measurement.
{"step": "ZrCpCl2* → ZrCl2* + (Cp)*", "abbreviations": {"Cp": "cyclopentadienyl, C5H5"}, "face": "ZrSi₂(021)", "about": "Part of a network of reactions for the thermal atomic layer deposition of ZrSi2 on itself. The slab was cut from the crystal at rev-vdW-DF2's lattice (a = 3.698, b = 14.789, c = 3.674 Å), and is 8.9 Å thick, with its lowest 56% of atoms held and Si outermost. In rev-vdW-DF2 it had the lowest surface energy, by only 2.8%, of 36 endings of 9 low-index faces that aren't polar, each in its smallest cell, at chemical potentials midway between those of the film's equilibria with its two neighbouring solids. In rev-vdW-DF2's tests of this slab with Cl, CO and an adatom, a finer k-mesh than the energies' moved an energy of adsorption by up to 0.02 eV (1.3%), a wider cell (where the site was the same) by 0.03 eV (2.3%), and more held layers by 0.10 eV (7.1%), where the percentages are of those energies' mean size. By rev-vdW-DF2's static energies this ending would take up more Si even at the film's Si-poor limit, so a lone fragment here binds to a face that would probably be partly covered.", "method": "Plane-wave PAW DFT in our DFT code. rev-vdW-DF2 made the structures and vibrations, from starts that learned potentials proposed, and r²SCAN+rVV10, optB88-vdW and RPBE are single points on those structures. optB88-vdW is close kin to rev-vdW-DF2, so their agreement shows little, and RPBE has no dispersion, so it binds large fragments too weakly. A star marks what is adsorbed. Each fragment is alone in its cell on a clean face, where a film that grows is crowded and rough. Energies are electronic, with no zero-point energy unless they say so. The slab is Zr18Si36, with its lowest 30 atoms held, in a cell of 0.92 nm² by 27.5 Å, with a dipole correction. Its k-mesh is 2×2 shifted for structures and 3×3 for energies, which are extrapolated from a Gaussian smearing of 0.2 eV. Each energy had a search for lower electronic states. rev-vdW-DF2's also tested for a magnet, and the other methods have spin only where it found one. Wavenumbers are with the slab held still, so by the reduced mass the stretch of a bond to one of its atoms is too low, by up to about half where that atom is much the lighter. Reactants and products are each at their lowest found, and apart, from runs that aren't among those timed here. Atoms count as bonded within 1.22 times the sum of their covalent radii plus 0.1 Å, and hollows of different stacking aren't told apart.", "search": "The learned potential PET-MAD began 32 scans, and refined the lowest, which it also tried at 24 other places. Another learned potential climbed from 32 copies of the lowest tops. DFT tried 4 of the lowest paths, and a lower one may exist. Moves between sites and conformers are taken to be faster than the step. One calculator jumped between all these structures, which is the likely cause of any warning on its trajectory's energy.", "known_errors": ["Against 15 barriers of small molecules on Ru, Rh, Ir and NiAl, derived from measurements (three are those of functionals that match molecular beams, one of them RPBE), the mean absolute error was 0.41 eV (46% of the mean size) in rev-vdW-DF2, 0.50 (55%) in r²SCAN+rVV10, 0.35 (39%) in optB88-vdW and 0.16 (18%) in RPBE. On average rev-vdW-DF2 put the 7 from the gas 0.56 eV (77%) too low, the 5 splittings on the surface 0.29 eV (31%) too low and the 3 recombinations 0.28 eV (22%) too high. In rev-vdW-DF2, 29 differences between them of over 0.2 eV (0.87 on average) were 58% off, and 86% had the right sign. So rev-vdW-DF2 missed our pass mark (0.2 eV and 25%, with differences under 50% off and 85% right in sign). RPBE met it. Trends between faces are barely tested. No measured case had a halogen, a precursor or a large ligand, or was on Mo or a silicide.", "In all 26 whole reactions that were checked against tabulated enthalpies (of metal halides, carbonyls and RuO₄), all four methods put the way from the gaseous precursor to the film too far uphill, by a mean 1.6 to 1.9 eV a molecule (47% to 57% of the mean size). Their spread doesn't show this error, and how it's shared among the steps is unknown.", "A random 162 steps were searched again on PET-MAD alone, about three times as hard and from another seed. In rev-vdW-DF2 its top was over 0.1 eV lower (about 14% of a typical barrier) in 24, and that much higher in 11. Only 10 of the lower ones were converged saddles that lead to the products, and those were at most 0.5 eV lower.", "As a test of the program alone, VASP made r²SCAN+rVV10 single points on the same structures for 1099 steps of smaller fragments without spin. Its barriers differed from our DFT code's by a mean 0.004 eV (0.6% of their mean size), and by at most 0.03."], "outcome": "The top is a saddle that was converged on DFT's forces, with a negative curvature along its mode. DFT relaxations from its two sides gave the structures before and after it. Those could stop at 0.05 eV/Å, so either may be a shelf and no true minimum.", "top_above_the_reactants_eV": {"rev-vdW-DF2": 2.03, "r²SCAN+rVV10": 2.12, "optB88-vdW": 2.01, "RPBE": 1.86, "range": "0.26 eV, 13% of their mean size (0.11 eV without RPBE)"}, "reaction_energy_eV": {"rev-vdW-DF2": 1.08, "r²SCAN+rVV10": 1.09, "optB88-vdW": 1.12, "RPBE": 1.03, "range": "0.09 eV, 8% of their mean size (0.04 eV without RPBE)", "signs": "agree"}, "rates": {"about": "By transition-state theory, at kT/h over the highest in free energy of the top and the two sides, with no tunnelling, diffusion or count of equivalent paths. Where two fragments meet, a constant is per site, and is to be multiplied by both coverages. The adsorbate's atoms vibrate harmonically on a rigid slab, with imaginary modes and those under 50 cm⁻¹ raised to that, which understates the entropy of what is loosely bound.", "°C": [200, 300, 400], "forward": {"rev-vdW-DF2_zero_point_change_to_the_top_eV": -0.06, "rev-vdW-DF2_prefactor_over_the_top_at_300_°C_per_s": "7.9e+12", "log10_rate_constant_per_s": {"rev-vdW-DF2": [-8.1, -4.4, -1.8], "r²SCAN+rVV10": [-9.1, -5.2, -2.5], "optB88-vdW": [-7.9, -4.3, -1.7], "RPBE": [-6.4, -3.0, -0.6], "range": [2.7, 2.2, 1.9], "range_without_RPBE": [1.2, 0.9, 0.8]}}, "backward": {"rev-vdW-DF2_zero_point_change_to_the_top_eV": -0.01, "rev-vdW-DF2_prefactor_over_the_top_at_300_°C_per_s": "2.1e+12", "log10_rate_constant_per_s": {"rev-vdW-DF2": [2.4, 4.1, 5.4], "r²SCAN+rVV10": [1.5, 3.4, 4.7], "optB88-vdW": [3.0, 4.7, 5.8], "RPBE": [3.6, 5.1, 6.2], "range": [2.1, 1.7, 1.5], "range_without_RPBE": [1.5, 1.3, 1.1]}}}, "in_rev-vdW-DF2": {"apart": {"ZrCpCl2*": "Zr to 3 Si and 3 Zr; Cl to 1 Zr (×2)", "ZrCl2*": "Zr to 3 Si and 3 Zr; Cl to 1 Zr", "(Cp)*": "C to 1 Si; C to 1 Zr"}, "along_the_path": {"before": {"eV_against_the_top_on_the_structures_mesh": -0.36, "parting_Zr1–C4_Å": 2.41, "bonded": "Zr to 3 Si and 3 Zr; C to 1 Si; Cl to 1 Zr (×2)"}, "top": {"eV_against_the_top_on_the_structures_mesh": 0.0, "parting_Zr1–C4_Å": 3.27, "bonded": "Zr to 3 Si and 3 Zr; C to 1 Si; Cl to 1 Zr"}, "after": {"eV_against_the_top_on_the_structures_mesh": -0.12, "parting_Zr1–C4_Å": 4.58, "bonded": "Zr to 3 Si and 3 Zr; C to 1 Si; Cl to 1 Zr"}}, "at_the_top": {"bonds_to_the_slab_Å": {"Zr1–Si(s)": [2.65, 2.67, 2.96], "Zr1–Zr(s)": [3.28, 3.31, 3.78], "C10–Si(s)": [2.03], "Cl12–Zr(s)": [2.69]}, "own_bonds_Å": {"C2–C4": 1.38, "C4–C6": 1.45, "C6–C8": 1.37, "C2–C10": 1.48, "C8–C10": 1.48, "Zr1–Cl12": 2.52, "Zr1–Cl13": 2.4}, "bader_charge_e": -0.15, "bader_charges_e": {"Zr1": 1.64, "C2": -0.09, "C4": -0.09, "C6": -0.05, "C8": -0.05, "C10": -0.48, "Cl12": -0.67, "Cl13": -0.63}, "work_function_eV": {"clean": 4.95, "with_it": 5.02}, "d_band_centre_of_the_bonded_atoms_when_clean_eV": 1.3, "largest_move_of_a_slab_atom_Å": 0.25, "wavenumbers_cm-1": "28i 58 64 70 93 99 111 127 129 152 184 205 248 278 337 557 615 727 748 798 802 850 879 895 956 985 1024 1067 1094 1211 1269 1356 1409 1498 2989 3080 3104 3124 3142", "structure_Å": "Zr1 0.00 0.00 1.01; C2 1.67 -2.55 2.39; H3 0.60 -2.73 2.38; C4 2.32 -1.42 2.83; H5 1.85 -0.52 3.23; C6 3.75 -1.69 2.87; H7 4.51 -0.99 3.20; C8 3.96 -3.00 2.51; H9 4.91 -3.52 2.48; C10 2.67 -3.60 2.10; H11 2.44 -4.60 2.48; Cl12 -0.10 2.41 1.73; Cl13 -1.08 -0.61 3.07; Si(s) 0.17 -0.06 -1.94; Zr(s) 2.46 -1.62 -1.35; Zr(s) -2.49 -0.57 -1.09; Zr(s) -0.38 2.62 -0.94; Si(s) -0.24 -2.18 -0.48; Si(s) 2.02 0.97 -0.43; Si(s) 2.89 -4.02 0.12"}}, "run_times": ["a search for a fragment's poses with the learned potential PET-MAD (67 atoms): 373 s on 16 vCPUs (Intel Xeon).", "a search for a step's saddles with the learned potential PET-MAD (67 atoms): 599 s on 16 vCPUs (AMD EPYC).", "rev-vdW-DF2 search for a saddle and its ends in our DFT code, with the learned potential PET-MAD choosing the steps, 2 runs (67 atoms): 664 to 1,558 s each on 16 vCPUs (Intel Xeon).", "rev-vdW-DF2 relaxation of a slab in our DFT code (54 atoms): 18 s on 16 vCPUs (AMD EPYC).", "rev-vdW-DF2 single point on a slab in our DFT code, with a search for lower electronic states, 3 runs (54 to 67 atoms): 10 to 330 s each on 16 vCPUs (AMD EPYC, Intel Xeon).", "r²SCAN+rVV10 single point on a slab in our DFT code, with a search for lower electronic states, 2 runs (54 to 67 atoms): 86 to 227 s each on 16 vCPUs (AMD EPYC, Intel Xeon).", "optB88-vdW single point on a slab in our DFT code, with a search for lower electronic states, 2 runs (54 to 67 atoms): 29 to 75 s each on 16 vCPUs (AMD EPYC, Intel Xeon).", "RPBE single point on a slab in our DFT code, with a search for lower electronic states, 2 runs (54 to 67 atoms): 27 to 42 s each on 16 vCPUs (AMD EPYC, Intel Xeon).", "searches for saddles and their ends with a learned potential, and not DFT (67 atoms): 34 s on one shared H100.", "rev-vdW-DF2 force constants of an adsorbate by finite differences in our DFT code, 3 runs (67 atoms): 368 to 734 s each on 16 vCPUs (Intel Xeon)."]}